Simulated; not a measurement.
{"formula": "Ag2Al2TeS3", "space_group": "C2", "property": "point defect", "of": {"defect": "Te on S's site", "site": ["S", "4c", 0.2496, 0.2874, 0.6989]}, "method": {"name": "HSE06 supercell at one k-point, with the atoms held where r²SCAN left them after a search in PBEsol, and corrected for its size", "program": "VASP 6.6.1, with our DFT code for the band gap and the permittivities, and pydefect 0.10.1 for the correction"}, "notes": ["An electron that might trap itself beside it wasn't sought.", "The remaining notes are on the crystal's structure and ground state.", "r²SCAN puts Cu's and Ag's filled d levels too high, so such a compound's gap is typically 0.6 to 1.1 eV too narrow, and can close."], "caution": "Some of these results are doubtful; see the notes after them.", "values": {"stable_charges": null, "transition_levels": null}, "structure": {"cell": {"a": 12.043, "b": 5.796, "c": 6.028, "beta": 117.45}, "sites": [["Ag", "4c", 0.1412, 0, 0.8708], ["Al", "4c", 0.1313, 0.544, 0.3967], ["Te", "2a", 0, 0.3008, 0], ["S", "2b", 0, 0.7446, 0.5], ["S", "4c", 0.2496, 0.2874, 0.6989]], "relaxed_in": "r²SCAN", "starting_structure": "a calculated one from the Open Quantum Materials Database"}, "ground_state": {"method": "r²SCAN", "program": "our DFT code", "energy_above_hull_meV_per_atom": 49, "magnetic_order": "none"}, "notes_on_the_results": {"notes": ["Charges from +2 to −2 were calculated, in a supercell of 48 atoms whose images lie 10.7 Å apart. There, at one mean-value k-point, away from Γ, VASP relaxed 16 defect structures with PBEsol, and then, with r²SCAN, the best at each charge that the defect held. A relaxation stops, often at its first step in the second functional, once it is predicted to gain under 4 meV more in the first or 8 meV in the second, and that gain is counted. One that runs out of steps may have up to 50 meV left. The size correction (after Kumagai and Oba) uses a static permittivity of 8.0 to 8.7 by axis. Of two sites it is on the one that is lowest at a charge of 0, by 0.05 eV in PBEsol. Its other charges were started only there, and on another site its levels may differ.", "VASP then ran HSE06 on three of the defect's structures and on the perfect cell, with the atoms held. Those are the states that were stable in r²SCAN or might become so, and the hybrid hasn't tested any other charge. The valence-band top is the perfect cell's highest level, moved by r²SCAN's step from its k-point to the true top, and the gap of 2.6 eV is HSE06's by our DFT code. These values leave out spin–orbit coupling, which narrows the ground state's gap by 0.05 eV.", "Its levels in HSE06 aren't settled, since the study in r²SCAN, with self-interaction taken out, traps a hole on it, and the hybrid binds it less than that study does, and by under 0.6 eV if at all, on a structure from that study.", "Counting from the valence-band top, the study from r²SCAN's energies, in the same gap, has (+1/0) at 0.51 eV.", "These further numbers aren't settled. By HSE06's own states, at +1 and 0, (+1/0) lies 0.30 eV above the valence-band top."], "on_the_method": {"known_error": "This sort of defect wasn't checked systematically, but donors' levels deeper than 0.1 eV were 0.3 eV from measured ones on average, and anion vacancies' 0.5 eV."}}, "run_times": {"this_property": ["Our DFT code, r²SCAN single point (8 atoms, 60 k-points): 9 s on 4 vCPUs (AMD EPYC).", "Our DFT code, HSE06 single point with band energies (8 atoms, 60 k-points, bands at 3 k-points): 64 s on 16 vCPUs (AMD EPYC).", "Our DFT code, r²SCAN single point with band energies (8 atoms, 5×5×5 k-mesh, bands at 4 k-points): 18 s on 4 vCPUs (AMD EPYC).", "Our DFT code, r²SCAN DFPT Γ-point phonons, permittivity and Born charges with their ground state (8 atoms, 96 k-points, further k-points of its own for the field's response): 30 s on 16 vCPUs (AMD EPYC).", "pydefect, finite-size charge corrections, 19 runs: 2 to 3 s each on 4 vCPUs (AMD EPYC), summing to 41 s.", "Its runs, timed or not, include those on the perfect crystal, and the semilocal search for the defect's structures."]}}